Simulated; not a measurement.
{"formula": "C11H10F2O2", "space_group": "P-1", "property": "Bader charges", "method": {"name": "r²SCAN+rVV10, with Bader's analysis of the density", "program": "our DFT code", "known_error": "In our tests on over 100 crystals, our DFT code's and VASP's mean charges of an element differed by 0.01 e in the median, and by about 0.3 e at most, in perchlorates, where our DFT code's match a calculation with all the electrons."}, "notes": ["Sites are numbered by element in the order of the structure's list, and are given only where an element's atoms differ by 0.05 e or more.", "A Bader charge is not an oxidation state: in a salt it's usually smaller, and in an alloy it also counts how the atoms share the space.", "Our own script averages the atoms' charges, and gives any maximum of the density on a bond between two like atoms of a non-metal or metalloid to those atoms.", "The remaining notes are on the crystal's structure and ground state.", "In a crystal of molecules, the gap in r²SCAN+rVV10 was typically 35 to 45% narrower than by G₀W₀ in our tests."], "values": {"mean_charges_e": {"C": 0.25, "H": 0.11, "O": -1.25, "F": -0.68}, "charges_of_unlike_sites_e": {"C1": 0.0, "C2": 0.05, "C3": -0.03, "C4": 0.0, "C5": 1.61, "C6": 0.04, "C7": -0.01, "C8": 0.52, "C9": 0.04, "C10": 0.55, "C11": -0.03, "H1": 0.04, "H2": 0.09, "H3": 0.03, "H4": 0.03, "H5": 0.08, "H6": 0.09, "H7": 0.02, "H8": 0.01, "H9": 0.08, "H10": 0.66}, "mean_basin_volumes_Å3": {"C": 9.1, "H": 6.2, "O": 16.3, "F": 16.1}}, "structure": {"cell": {"a": 4.716, "b": 7.275, "c": 13.895, "alpha": 90.05, "beta": 79.92, "gamma": 80.69}, "sites": [["C", "2i", 0.0505, 0.2364, 0.0847], ["C", "2i", -0.0219, 0.1592, 0.6493], ["C", "2i", 0.1506, 0.2857, 0.1643], ["C", "2i", 0.1411, 0.2642, 0.5676], ["C", "2i", 0.1877, 0.6451, 0.95], ["C", "2i", 0.1883, 0.0414, 0.7023], ["C", "2i", 0.2757, 0.1091, 0.7847], ["C", "2i", 0.3176, 0.8626, 0.6686], ["C", "2i", 0.3778, 0.1744, 0.2066], ["C", "2i", 0.4698, 0.2426, 0.288], ["C", "2i", 0.5152, 0.9956, 0.1707], ["H", "2i", -0.0128, 0.3541, 0.5313], ["H", "2i", 0.0516, 0.4188, 0.2005], ["H", "2i", 0.1551, 0.9271, 0.3816], ["H", "2i", 0.1698, 0.742, 0.2984], ["H", "2i", 0.1358, 0.106, 0.0443], ["H", "2i", 0.1784, 0.2474, 0.814], ["H", "2i", 0.2782, 0.3502, 0.5967], ["H", "2i", 0.2818, 0.1664, 0.513], ["H", "2i", 0.45, 0.9372, 0.108], ["H", "2i", 0.4321, 0.6284, 0.0482], ["O", "2i", 0.265, 0.7159, 0.0271], ["O", "2i", 0.3093, 0.4925, 0.9114], ["F", "2i", 0.2361, 0.7861, 0.5918], ["F", "2i", 0.3551, 0.4134, 0.3257]], "relaxed_in": "r²SCAN+rVV10", "starting_structure": "a measured one from the Crystallography Open Database"}, "ground_state": {"method": "r²SCAN+rVV10", "program": "our DFT code", "energy_above_hull_meV_per_atom": 220, "magnetic_order": "none"}, "notes_on_the_results": {"notes": ["The remaining notes are on the crystal's structure and ground state.", "Its volume ends 10% smaller and its cell's c ends 8% shorter than in the measured structure from which it began. The calculation leaves out thermal and zero-point expansion."]}, "run_times": {"this_property": ["Our DFT code, r²SCAN+rVV10 single point with Bader charges (50 atoms, 96 k-points): 48 s on 16 vCPUs (Intel Xeon)."]}}